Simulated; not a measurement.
{"formula": "Y2Pt4Al3Si", "space_group": "P-4m2", "property": "relaxed structure and formation energy", "method": {"name": "r²SCAN", "program": "our DFT code", "known_error": "On alloys and other crystals with few anions or none in our tests, it missed measured formation enthalpies by 0.05 eV per atom and volumes by 1.5% on average. Its competing phases and elements may have used any of our builds. Put on one zero, their energies agreed within 0.13 meV per atom in nine of ten, but about one magnetic run in fifty ended in another state."}, "notes": ["A learned potential took the relaxation's first steps, and DFT finished it. No distortion of lower symmetry was looked for, except any that an order of spins or orbitals brings, so the crystal may be unstable against one.", "The values with spin–orbit coupling rest on a further run, with no atom moved. All the others leave it out. In our tests on six compounds, our DFT code and VASP differed by 0.01 eV per atom on average in the coupling's effect on the formation energy.", "The hull is built from a list of measured and predicted phases of these elements, in the same method. Most of those were relaxed by a learned potential and then loosely by DFT, which in a few left the potential's cell as it was.", "In our tests the cohesive energies of 22 transition metals missed by 0.4 eV per atom on average, and a compound carries its elements' errors in proportion.", "The states at the Fermi level are averaged over about 0.1 eV.", "A label such as Pt1 counts that element's sites, in the structure's order.", "The formation energy is relative to hcp Y (ferromagnetic in r²SCAN, unlike the real metal; the moments lower that metal by about 40 meV per Y atom), fcc Pt, fcc Al and diamond Si.", "Our list of phases has no other structure of this formula, so none was compared."], "structure": {"cell": {"a": 4.143, "c": 10.409}, "sites": [["Y", "2g", 0, 0.5, 0.2581], ["Pt", "1a", 0, 0, 0], ["Pt", "1b", 0.5, 0.5, 0], ["Pt", "2g", 0, 0.5, 0.6306], ["Al", "1c", 0.5, 0.5, 0.5], ["Al", "2g", 0, 0.5, 0.8655], ["Si", "1d", 0, 0, 0.5]], "relaxed_in": "r²SCAN", "before_relaxation": {"source": "a calculated one from the Alexandria database", "space_group": "P-4m2", "cell": {"a": 4.16, "c": 10.492}, "sites": [["Y", "2g", 0, 0.5, 0.2589], ["Pt", "1a", 0, 0, 0], ["Pt", "1b", 0.5, 0.5, 0], ["Pt", "2g", 0, 0.5, 0.6306], ["Al", "1c", 0.5, 0.5, 0.5], ["Al", "2g", 0, 0.5, 0.865], ["Si", "1d", 0, 0, 0.5]]}}, "values": {"formation_energy_eV_per_atom": -1.197, "energy_above_hull_meV_per_atom": 28, "cohesive_energy_eV_per_atom": 5.84, "band_gap_eV": 0.0, "states_at_fermi_level_per_eV_per_atom": 0.33, "unenhanced_sommerfeld_coefficient_mJ_per_K2_per_mol_of_atoms": 0.77, "density_g_per_cm3": 9.92, "volume_Å3_per_atom": 17.87, "magnetic_order": "none", "formation_energy_with_spin_orbit_eV_per_atom": -1.184, "band_gap_with_spin_orbit_eV": 0.0, "states_at_fermi_level_with_spin_orbit_per_eV_per_atom": 0.33, "dimensions_of_bonding": 3, "is_polar": false, "nearest_neighbours_Å": {"Pt–Al": 2.45, "Pt–Si": 2.48, "Y–Pt": 3.15}, "neighbours": {"Y": "8 Pt (4 at 3.15 and 4 at 3.39 Å), 6 Al (4 at 3.20 and 2 at 3.26 Å) and 2 Si at 3.26 Å", "Pt1 and Pt2": "4 Al at 2.50 Å, 4 Pt at 2.93 Å and 4 Y at 3.39 Å [distorted cuboctahedron]", "Pt3": "3 Al (1 at 2.45 and 2 at 2.48 Å), 2 Si at 2.48 Å and 4 Y at 3.15 Å", "Al1": "4 Pt at 2.48 Å, 4 Si at 2.93 Å and 4 Y at 3.26 Å [distorted cuboctahedron]", "Al2": "5 Pt (1 at 2.45 and 4 at 2.50 Å) and 4 Y at 3.20 Å", "Si": "4 Pt at 2.48 Å, 4 Al at 2.93 Å and 4 Y at 3.26 Å [distorted cuboctahedron]"}, "lowest_mixture_of_other_formulas": [{"formula": "YPt3Al2", "space_group": "P6_3/mmc", "share_of_atoms": 0.3, "formation_energy_eV_per_atom": -1.257, "structure_is_from": "OQMD"}, {"formula": "YPtSi", "space_group": "Pmmn", "share_of_atoms": 0.3, "formation_energy_eV_per_atom": -1.292, "structure_is_by_analogy": true}, {"formula": "Y3Pt5Al6", "space_group": "Immm", "share_of_atoms": 0.233, "formation_energy_eV_per_atom": -1.199, "structure_is_from": "our own calculations"}, {"formula": "Pt2Al3", "space_group": "P-3m1", "share_of_atoms": 0.167, "formation_energy_eV_per_atom": -1.083, "structure_is_from": "the Materials Project"}], "energy_above_that_mixture_meV_per_atom": 28}, "notes_on_the_results": {"notes": ["No lower state came from starting with parallel or opposed spins. The first, coarse run had moments, which died in the relaxation."]}, "run_times": {"relaxation_and_ground_state": ["The learned potential PET-MAD, first guess at the structure, which DFT may not use (10 atoms): 10 s on 4 vCPUs (AMD EPYC).", "Our DFT code, r²SCAN single point, 8 runs (10 atoms): from 11 s (196 k-points, light settings) to 25 s (196 k-points, spin-polarised, light settings) on 4 vCPUs (AMD EPYC), summing to 2.4 min.", "Our DFT code, r²SCAN single point, 4 runs (20 atoms, spin-polarised, light settings): from 15 s (98 k-points) to 27 s (108 k-points) on 16 vCPUs (AMD EPYC), summing to 83 s.", "Our DFT code, r²SCAN relaxation, 2 runs (10 atoms, 200 k-points, spin-polarised, 6 steps): 19 to 23 s each on 16 vCPUs (AMD EPYC).", "Our DFT code, r²SCAN single point with band energies (10 atoms, 256 k-points, bands at 126 k-points): 14 s on 16 vCPUs (AMD EPYC).", "Our DFT code, r²SCAN single point with density of states (10 atoms, 147 k-points, 1,176-point k-mesh for the density of states): 20 s on 4 vCPUs (AMD EPYC).", "Our DFT code, r²SCAN+SOC single point with density of states (10 atoms, 147 k-points, 1,176-point k-mesh for the density of states): 26 s on 16 vCPUs (AMD EPYC).", "Together these used 56 vCPU-minutes."]}}